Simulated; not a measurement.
{"formula": "YbRhB4", "space_group": "Pbam", "property": "optical response and colour of a metal", "method": {"name": "r²SCAN", "program": "dft", "known_error": "In our tests on 21 metals, its reflectance near 633 nm missed the measured one by 4 percentage points in the median, but by 19 to 28 in copper, TiN and AuAl₂, and in an earlier test by 38 in VN."}, "notes": ["The spectrum is that of independent particles, without local fields or spin–orbit coupling. The free electrons' damping isn't calculated, but taken as 0.1 eV. The transitions between bands are smeared by 0.1 eV, and their lifetimes, which would smooth peaks and dips, are left out.", "A reflectance is a flat surface's at normal incidence, and the colour is that of its mirror reflection in daylight. They and ε are means over polarisations. The film is free-standing and has that mean ε, and the sunlight is AM1.5G. The sphere is far smaller than the wavelength, and a value for a range is a mean over photon energy.", "Correlation, which makes the electrons of a narrow f band heavier, is left out, so the real plasma energies are probably lower. r²SCAN misplaces the f levels of Yb, so the transitions from or to them are unreliable.", "The lowest plasmon is taken as the first energy at which ε₁ rises through zero with an ε₂ under 2, or under 5 if that zero is sharp. The strongest peak of energy loss can lie far higher. Over 8 eV ε₁ often grazes zero, so the plasmon can be many eV wide, and another zero could have counted. Its energy hasn't been tested against measurement.", "The remaining notes are on the crystal's structure and ground state.", "r²SCAN binds trivalent Yb too weakly, by about 0.6 eV for each Yb atom beyond its usual error, and divalent YbCl₂ by 0.4, in our tests against measurement. It also puts Yb's filled 4f levels too high, which narrows the gap of a compound of divalent Yb or closes it."], "caution": "The crystal's structure or ground state is in some doubt; see the notes after the results.", "values": {"unscreened_plasma_energy_of_free_electrons_eV": 2.02, "least_unscreened_plasma_energy_over_polarisations_eV": 1.81, "polarisation_of_plasmon_and_onset": "along c", "lowest_plasmon_eV": 19.62, "interband_onset_eV": null, "reflectance_percent": {"450 nm": 41, "550 nm": 47, "633 nm": 46, "650 nm": 46}, "permittivity_at_633_nm": {"ε1": 8.2, "ε2": 17}, "interband_ε2": {"0.5 eV": 53, "0.75 eV": 37, "1 eV": 30, "1.25 eV": 21, "1.5 eV": 15, "2 eV": 17, "3 eV": 14, "5 eV": 6.9}, "colour_CIELAB": {"L*": 73, "a*": -1, "b*": 6, "C*": 6}, "sunlight_absorbed_by_an_opaque_piece_percent": 52, "daylight_through_a_10_nm_film_percent": 28, "width_of_hyperbolic_range_eV": 0.0, "absorption_of_a_small_sphere_in_water_um2_per_um3": {"400 to 700 nm": 14, "700 to 1350 nm": 6.3}, "mean_interband_ε2_from_800_to_2500_nm": 29}, "structure": {"cell": {"a": 5.944, "b": 11.509, "c": 3.488}, "sites": [["Yb", "4g", 0.13, 0.1494, 0], ["Rh", "4g", 0.1415, 0.4065, 0], ["B", "4h", 0.0254, 0.6922, 0.5], ["B", "4h", 0.1131, 0.5471, 0.5], ["B", "4h", 0.1352, 0.9698, 0.5], ["B", "4h", 0.2095, 0.8137, 0.5]], "relaxed_in": "r²SCAN", "starting_structure": "a calculated one from the Materials Project"}, "ground_state": {"method": "r²SCAN", "program": "dft", "energy_above_hull_meV_per_atom": 0, "magnetic_order": "none"}, "notes_on_the_results": {"notes": ["The free electrons' plasma energy is 2.02 eV (2.1 along a, 1.8 along b and 2.2 along c). The plasmon is given for light polarised along c, where the crystal conducts best. That polarisation's ε₁ first rises through zero at 0.24 eV, but with an ε₂ of 81 that is too damped to count as a plasmon. The lowest zero that is sharp, or has little loss, is the plasmon at 19.62 eV.", "For light polarised along c, the ε₂ of the transitions between bands is already over 1 at 0.3 eV, the lowest energy that is looked at, so no onset is given. A clear window, in which it stays under 1 just above the plasmon, is looked for only where the plasmon lies under 5 eV.", "The absorption of a small sphere of it in water has no strong, clear peak between 0.5 and 5 eV, but rises to 51 μm² per μm³ by 5 eV. The sphere's plasmon needs ε₁ near −3.5 and a small ε₂.", "From 3.59 eV to 5.54 eV, ε₁ is negative for one polarisation and positive for another, and that is the widest of several such stretches. But to count as hyperbolic it has to be larger in size than ε₂ in both, and no such range is 0.05 eV wide. Within that stretch it comes nearest at 4.12 eV, where ε is 3.3 + 8.2i along a, 2.7 + 7.9i along b and −4.9 + 12i along c.", "The remaining notes are on the crystal's structure and ground state.", "Spin–orbit coupling takes the ground state's density of states at the Fermi level from 0.43 to 0.71 per eV per atom. So large a change may come from a sharp peak, and is then unreliable."]}, "run_times": {"this_property": ["r²SCAN single point with independent-particle optics (24 atoms, 252 k-points, 121 empty bands): 16 min on 16 vCPUs (AMD EPYC)."]}}